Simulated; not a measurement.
{"formula": "NbCrGa", "space_group": "Amm2", "property": "relaxed structure and formation energy", "method": {"name": "r²SCAN", "program": "dft", "known_error": "On magnetic metals in our tests, it missed measured formation enthalpies by 0.08 eV per atom and volumes by 2% on average. Its competing phases and elements may have used any of our builds. Put on one zero, their energies agreed within 0.13 meV per atom in nine of ten, but about one magnetic run in fifty ended in another state."}, "notes": ["A learned potential took the relaxation's first steps, and DFT finished it. No distortion of lower symmetry was looked for, except any that an order of spins or orbitals brings, so the crystal may be unstable against one.", "The hull is built from a list of measured and predicted phases of these elements, in the same method. Most of those were relaxed by a learned potential and then loosely by DFT, which in a few left the potential's cell as it was.", "In our tests the cohesive energies of 22 transition metals missed by 0.4 eV per atom on average, and a compound carries its elements' errors in proportion.", "The states at the Fermi level are averaged over about 0.1 eV.", "A label such as Nb1 counts that element's sites, in the structure's order.", "The formation energy is relative to bcc Nb, antiferromagnetic bcc Cr and α-Ga.", "Our list of phases has no other structure of this formula, so none was compared.", "The relaxed crystal is itself among the listed phases, one from the Materials Project.", "r²SCAN puts the magnetic metals Cr, Fe and Co too low in energy beside many of their compounds, so one that has been made can seem unstable, most of all where that element is among its competing phases. In our tests, the formation energies of CoSb, Co₂P, Zr₂Co, HfCo₂, FeGe, FeSi and Cr₃Si lay about 0.1 to 0.2 eV per atom above measured ones, but those of Pt's alloys with Cr or Fe (CrPt₃, FePt, FePt₃ and Fe₃Pt) lay about as far below.", "r²SCAN can give a metal moments that are too large, or that the real one lacks, and can choose the wrong order."], "caution": "Some of these results are doubtful; see the notes after them.", "structure": {"cell": {"a": 8.038, "b": 5.034, "c": 8.946}, "sites": [["Nb", "4c", 0.184, 0, 0], ["Nb", "4c", 0.3095, 0, 0.3388], ["Cr", "4c", 0.2394, 0, 0.6771], ["Cr", "4d", 0, 0.2409, 0.2494], ["Ga", "2a", 0, 0, 0.4944], ["Ga", "2b", 0.5, 0, 0.8416], ["Ga", "4e", 0.5, 0.2453, 0.0863]], "relaxed_in": "r²SCAN", "before_relaxation": {"source": "a calculated one from the Alexandria database", "space_group": "Amm2", "cell": {"a": 7.977, "b": 5.002, "c": 8.935}, "sites": [["Nb", "4c", 0.1837, 0, 0], ["Nb", "4c", 0.3015, 0, 0.3352], ["Cr", "4c", 0.2349, 0, 0.6817], ["Cr", "4d", 0, 0.2493, 0.2478], ["Ga", "2a", 0, 0, 0.4921], ["Ga", "2b", 0.5, 0, 0.8423], ["Ga", "4e", 0.5, 0.2478, 0.0885]]}}, "values": {"formation_energy_eV_per_atom": -0.157, "energy_above_hull_meV_per_atom": 127, "cohesive_energy_eV_per_atom": 4.41, "band_gap_eV": 0.0, "states_at_fermi_level_per_eV_per_atom": 0.65, "unenhanced_sommerfeld_coefficient_mJ_per_K2_per_mol_of_atoms": 1.53, "density_g_per_cm3": 7.88, "volume_Å3_per_atom": 15.08, "magnetic_order": "antiferromagnetic", "kind_of_order_is_decided_in_this_method": true, "net_moment_μB_per_formula_unit": 0.0, "dimensions_of_bonding": 3, "is_polar": true, "nearest_neighbours_Å": {"Cr–Cr": 2.41, "Ga–Ga": 2.47, "Cr–Ga": 2.51, "Nb–Ga": 2.85}, "neighbours": {"Nb1": "5 Ga (1 at 2.91, 2 at 2.92 and 2 at 2.93 Å), 7 Cr at 2.92 to 3.01 Å and 4 Nb (1 at 2.96, 2 at 3.07 and 1 at 3.19 Å)", "Nb2": "7 Ga at 2.85 to 3.00 Å, 5 Cr (2 at 2.88, 2 at 2.96 and 1 at 3.08 Å) and 4 Nb (1 at 3.06, 2 at 3.07 and 1 at 3.19 Å)", "Cr1": "2 Cr at 2.41 Å, 4 Ga (1 at 2.52, 1 at 2.56 and 2 at 2.59 Å) and 6 Nb at 2.92 to 3.08 Å [icosahedron]", "Cr2": "4 Cr (2 at 2.41, 1 at 2.43 and 1 at 2.61 Å), 2 Ga at 2.51 and 2.63 Å and 6 Nb (2 at 2.88, 2 at 2.94 and 2 at 2.99 Å) [icosahedron]", "Ga1": "6 Cr (2 at 2.51, 2 at 2.52 and 2 at 2.63 Å) and 6 Nb (2 at 2.85 and 4 at 2.92 Å) [icosahedron]", "Ga2 and Ga3": "4 Ga at 2.47 to 2.62 Å, 2 Cr at 2.56 to 2.59 Å and 6 Nb at 2.91 to 3.00 Å [icosahedron]"}, "lowest_mixture_of_other_formulas": [{"formula": "Nb3Ga2", "space_group": "P4/mbm", "share_of_atoms": 0.521, "formation_energy_eV_per_atom": -0.449, "structure_is_from": "the Materials Project"}, {"formula": "Cr4Ga", "space_group": "I4/m", "share_of_atoms": 0.417, "formation_energy_eV_per_atom": -0.062, "structure_is_from": "Alexandria"}, {"formula": "NbGa2", "space_group": "Pnma", "share_of_atoms": 0.062, "formation_energy_eV_per_atom": -0.378, "structure_is_by_analogy": true}], "energy_above_that_mixture_meV_per_atom": 127}, "notes_on_the_results": {"notes": ["In its magnetic order, a distortion strains the crystal by up to 0.5% and shifts atoms by up to 0.03 Å, which is averaged out in the structure that is given."]}, "run_times": {"relaxation_and_ground_state": ["The learned potential PET-OMat, first guess at the structure, which DFT may not use (12 atoms): 10 s on 4 vCPUs (AMD EPYC).", "r²SCAN single point (12 atoms, 75 k-points, spin-polarised): 71 s on 4 vCPUs (AMD EPYC).", "r²SCAN single point, 2 runs (12 atoms, spin-polarised, light settings): 4.3 min (256 k-points) and 4.7 min (240 k-points) on 16 vCPUs (AMD EPYC).", "r²SCAN relaxation, 3 runs (spin-polarised): from 26 s (12 atoms, 240 k-points, 6 steps) to 2.0 min (24 atoms, 120 k-points, 6 steps) on 16 vCPUs, summing to 4.2 min.", "r²SCAN single point (12 atoms, 288 k-points, light settings): 24 s on 4 vCPUs (AMD EPYC).", "r²SCAN single point, 24 runs (spin-polarised): from 13 s (12 atoms, 240 k-points, light settings) to 1.8 min (24 atoms, 240 k-points) on 16 vCPUs, summing to 19 min.", "r²SCAN single point with band energies (24 atoms, 240 k-points, bands at 203 k-points, spin-polarised): 2.9 min on 16 vCPUs (AMD EPYC).", "Together these used 9.4 vCPU-hours."]}}